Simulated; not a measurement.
{"formula": "ZnTe", "space_group": "F-43m", "property": "phonon spectrum", "method": {"name": "harmonic phonons by finite displacements in r²SCAN+rVV10", "program": "The DFT code for the forces and phonopy 4.13 for the interpolation, with our own scripts for the force constants and sums", "known_error": "In our tests of r²SCAN on insulators without moments, the highest optical frequency at Γ, without any longitudinal shift, was typically 1.3% from the measured one (91 crystals) and the entropy at 298 K 1.2% (62), with nine in ten within about 6 and 4%, but one soft polar mode was 30% too low."}, "notes": ["The force constants are from frozen waves at 11 distinct wavevectors, on a superlattice that is at least 21 Å across.", "The LO–TO splitting is from Born charges and ε∞ found by perturbation theory with r²SCAN.", "The optical frequencies at Γ are without the shift of the longitudinal modes.", "The sums over the modes are given whether or not the crystal survives to each temperature, and leave out anharmonicity and thermal expansion.", "An instability between the calculated wavevectors could be missed, as could a weak one to a uniform strain.", "The Debye temperature is that of a Debye spectrum with the same mean frequency, and can lie far from the usual one, which rests on the sound waves.", "The dispersion's lines are in the reciprocal axes of the conventional cell, and run from Γ up to the wave that doubles the primitive cell. A point with * is interpolated, which is least sure for the lowest branches, and can make a real mode imaginary. At ζ = 0 the longitudinal modes have their shift for that direction.", "The values leave out spin–orbit coupling.", "The remaining notes are on the crystal's structure and ground state.", "The gap in r²SCAN+rVV10 is typically 20 to 30% too narrow, by our tests.", "With spin–orbit coupling a gap in r²SCAN+rVV10 is usually too narrow, so it needn't be nearer the real one than the gap without."], "structure": {"cell": {"a": 6.082}, "sites": [["Zn", "4a", 0, 0, 0], ["Te", "4c", 0.25, 0.25, 0.25]], "relaxed_in": "r²SCAN+rVV10", "starting_structure": "a measured one from the Crystallography Open Database"}, "values": {"has_imaginary_modes": false, "highest_frequency_cm-1": 207, "optical_frequencies_at_gamma_cm-1": [181, 181, 181], "highest_longitudinal_frequency_at_gamma_cm-1": 207, "frequencies_at_zone_boundary_cm-1": {"L": [42, 42, 139, 180, 180, 180], "X": [55, 55, 146, 178, 178, 183]}, "dispersion_cm-1": {"(ζ, 0, 0)": {"ζ = 0": [0, 0, 0, 181, 181, 207], "ζ = 1/4*": [30, 30, 48, 180, 180, 204], "ζ = 1/2": [49, 49, 93, 177, 177, 200], "ζ = 3/4*": [55, 55, 129, 177, 177, 190], "ζ = 1": [55, 55, 146, 178, 178, 183]}, "(ζ, ζ, 0)": {"ζ = 0": [0, 0, 0, 181, 181, 207], "ζ = 1/4": [30, 44, 70, 178, 179, 202], "ζ = 1/2": [50, 72, 114, 175, 177, 190], "ζ = 3/4": [56, 77, 136, 170, 177, 186], "ζ = 1": [55, 55, 146, 178, 178, 183]}, "(ζ, ζ, ζ)": {"ζ = 0": [0, 0, 0, 181, 181, 207], "ζ = 1/8*": [22, 22, 48, 180, 180, 204], "ζ = 1/4*": [36, 36, 90, 180, 180, 196], "ζ = 3/8*": [41, 41, 124, 180, 180, 186], "ζ = 1/2": [42, 42, 139, 180, 180, 180]}}, "density_of_states": {"bin_width_cm-1": 20, "percent_of_modes": [0, 3, 18, 13, 2, 4, 10, 0, 32, 16, 1]}, "mean_frequency_cm-1": 129, "mean_frequency_by_element_cm-1": {"Zn": 140, "Te": 117}, "debye_temperature_of_the_mean_frequency_K": 247, "widest_gap_cm-1": 19, "branch_groups": [{"branches": 3, "range_cm-1": [0, 146], "kinetic_energy_percent": {"Te": 64, "Zn": 36}}, {"branches": 3, "range_cm-1": [165, 207], "kinetic_energy_percent": {"Zn": 64, "Te": 36}}], "zero_point_energy_meV_per_atom": 24.0, "vibrational_free_energy_meV_per_atom": {"50 K": 23, "100 K": 17, "200 K": -9, "298 K": -45, "600 K": -202, "1000 K": -470}, "vibrational_entropy_J_per_K_mol_atoms": {"50 K": 6.6, "100 K": 16.6, "200 K": 31.2, "298 K": 40.6, "600 K": 57.7, "1000 K": 70.4}, "isochoric_heat_capacity_J_per_K_mol_atoms": {"50 K": 10.3, "100 K": 18.4, "200 K": 23.0, "298 K": 24.0, "600 K": 24.7, "1000 K": 24.9}, "isochoric_specific_heat_at_298_K_J_per_g_K": 0.249, "mean_on_site_force_constant_N_per_m": {"Zn": 88, "Te": 127}, "rms_displacement_along_one_axis_at_298_K_Å": {"Zn": 0.122, "Te": 0.103}, "rms_displacement_along_one_axis_at_0_K_Å": {"Zn": 0.05, "Te": 0.039}}, "measured": ["The measured heat capacity is 24.76 J/(K·mol of atoms), at 298.15 K, by adiabatic calorimetry (Gavrichev et al., The Journal of Chemical Thermodynamics, 2002).", "The measured standard entropy is 40.97 J/(K·mol of atoms), at 298.15 K, by adiabatic calorimetry (Gavrichev et al., The Journal of Chemical Thermodynamics, 2002).", "The measured highest zone-centre phonon that isn't an LO mode is 177 cm⁻¹, at room temperature, by inelastic neutron scattering, on a composite of 16 twinned crystals (Vagelatos et al., The Journal of Chemical Physics, 1974).", "A measured heat capacity is at constant pressure, and so tends to lie above one at constant volume. It also includes any share of the spins and of the conduction electrons.", "A measured entropy includes any share of the spins and of the conduction electrons, and what expansion adds, which a value at a fixed volume leaves out.", "A measured frequency includes anharmonicity, which a harmonic one leaves out, and a mode that the measurement doesn't see can lie higher.", "Measured: Debye temperature 223 K.", "Measured: Debye temperature 220 K (from elastic constants, from measured elastic constants).", "Measured: Debye temperature 225 K (cubic, single crystal).", "Measured: heat capacity 49.52 J/(mol K) (298.15 K, adiabatic calorimetry).", "Measured: heat capacity 25.5 J/(K·mol of atoms) (sphalerite, 298 K).", "Measured: heat capacity 51 J/(mol K) (sphalerite, 298 K).", "Measured: highest zone-centre phonon 177 cm⁻¹ (zinc blende, single crystal, 300 K, off-resonance Raman).", "Measured: highest zone-centre phonon 176.8 cm⁻¹ (inelastic neutron scattering at room temperature).", "Measured: standard entropy 79 J/(mol K), or 39.5 J/(K·mol of atoms) (zincblende, 298 K).", "Measured: standard entropy 39.08 J/(K·mol of atoms) (zincblende, 298 K).", "Measured: standard entropy 18.68 cal/(mol K) (zincblende, 298 K).", "Measured: zone-centre LO phonon 205 cm⁻¹ (zincblende, 300 K).", "Measured: zone-centre LO phonon 205 cm⁻¹ (zincblende).", "Measured: zone-centre LO phonon 202 cm⁻¹ (sphalerite)."], "ground_state": {"method": "r²SCAN+rVV10", "program": "dft", "energy_above_hull_meV_per_atom": 0, "magnetic_order": "none"}, "notes_on_the_results": {"notes": ["The zone's boundary is listed only where a wave doubles the cell. The softest mode there has 62% of its kinetic energy on Te and 38% on Zn, and moves the atoms mostly across the wavevector. Zn moves furthest."]}, "run_times": {"this_property": ["r²SCAN+rVV10 single point, 6 runs: from 10 s (2 atoms, 8×8×8 k-mesh) to 1.9 min (4 atoms, 256 k-points) on 4 vCPUs (AMD EPYC), summing to 6.0 min.", "r²SCAN+rVV10 single point, 18 runs: from 24 s (8 atoms, 128 k-points) to 97 s (16 atoms, 64 k-points) on 16 vCPUs, summing to 18 min.", "r²SCAN DFPT permittivity and Born charges with their ground state (2 atoms, 7×7×7 k-mesh, 8×8×8 k-mesh for the field's response in a reduced basis): 26 s on 4 vCPUs (Intel Xeon).", "phonopy, phonon spectrum and thermal properties from given force constants (2 atoms): 3 s on 4 vCPUs (AMD EPYC).", "phonopy, phonon density of states from given force constants (2 atoms): 3 s on 4 vCPUs (AMD EPYC).", "phonopy, phonon dispersion from given force constants (2 atoms): 2 s on 4 vCPUs (AMD EPYC).", "Together these used 5.2 vCPU-hours."]}}